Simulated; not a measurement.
{"formula": "Na2S2", "space_group": "P6_3/mmc", "property": "relaxed structure and ground state", "method": {"name": "PBEsol", "program": "dft", "in_general": "The crystal is relaxed with density functional theory in a plane-wave PAW code, using PBEsol, a GGA functional, with spin. DFT starts from a learned potential's guess (PET-MAD or PET-OMat) where that lies near the starting structure, and from the starting structure too where the guess goes far. A few collinear magnetic orders are tried wherever a moment survives, and the relaxation keeps the starting symmetry unless such an order lowers it. All this is at 0 K, for perfectly ordered crystals, without zero-point energy, spin–orbit coupling, a Hubbard U or long-range dispersion forces.", "caveats": ["This is β-Na₂S₂, one of its two hexagonal forms."]}, "notes": ["Its formula, as written here, counts as 2 formula units."], "structure": {"cell": {"a": 4.459, "c": 10.064}, "sites": [["Na", "2a", 0, 0, 0], ["Na", "2c", "1/3", "2/3", 0.25], ["S", "4f", "1/3", "2/3", 0.6425]], "relaxed_in": "PBEsol", "starting_structure": "a calculated one from the Materials Project", "before_relaxation": {"space_group": "P6_3/mmc", "cell": {"a": 4.452, "c": 10.176}, "sites": [["Na", "2a", 0, 0, 0], ["Na", "2c", "1/3", "2/3", 0.25], ["S", "4f", "1/3", "2/3", 0.6442]]}}, "values": {"volume_Å3_per_atom": 21.66, "density_g_per_cm3": 2.11, "formation_energy_eV_per_atom": -0.841, "band_gap_eV": 1.18, "least_direct_gap_eV": 1.18, "magnetic_order": "none"}, "notes_on_the_results": {"notes": ["Relaxed Na₂S₂ (its formula unit is taken as NaS): space group P6_3/mmc, 8 atoms in the primitive cell, 21.66 Å³ per atom, 2.11 g/cm³", "Neighbours: Na1 has 6 S at 2.95 Å [NaS₆ octahedron, angles 82 to 98°]. Na2 has 6 S at 2.79 Å. S has 1 S at 2.16 Å and 6 Na (3 at 2.79 and 3 at 2.95 Å). The shortest Na–Na distance is 3.60 Å.", "Formation energy: −0.841 eV per atom, from bcc Na (space group Im-3m) and orthorhombic S₈ (space group Fddd).", "Magnetism: no moments survive from a start with parallel spins.", "Band gap (PBEsol): 1.18 eV, direct, at Γ."]}, "run_times": {"this_calculation": ["PBEsol single point, 2 runs (8 atoms): 3 s (75 k-points, spin-polarised) and 12 s (324 k-points) on 4 vCPUs.", "PBEsol relaxation (8 atoms, 75 k-points, 5 steps): 12 s on 4 vCPUs (Intel Xeon).", "PBEsol single point with band energies, 2 runs (8 atoms, 75 k-points): 4 s (bands at 45 k-points) and 6 s (bands at 3 k-points) on 4 vCPUs.", "Together these used 2.5 vCPU-minutes."]}}